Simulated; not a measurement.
{"material": "amorphous SiO₂/largely crystalline HfO₂ with an oxide layer of 75% Nb and 25% B", "family": "dipole layers between amorphous silica and largely crystalline hafnia", "design": {"dopant": "Nb", "codopant": "B", "share": 25}, "added_cations_1e14_per_cm2": {"B": 1.81, "Nb": 5.44}, "method": "Learned potentials made this structure. NEP89 quenched the two films, and PET-MAD relaxed them, and then, with every mass set to 25 u, melted the middle of the stack at 5000 K, held it at 3200 K for 4.5 ps, cooled it to 1400 K in 9 ps and then to 100 K, and relaxed it. r²SCAN at 500 eV (PAW, Γ point, dipole correction) then relaxed it for up to 12 steps, towards 0.12 eV/Å. Atoms tagged 0 stayed where the potentials put them, and those tagged 2 moved as one body. The undoped stacks' and crystalline oxides' values were calculated beforehand in the DFT code, with the same PAW files. A threshold shift is the vacuum step of a blank, which is the same stack with a layer of HfO₂, less this stack's.", "check_against_measurements": "This method missed its check: for six elements, differences between mean shifts were 0.32 V off, where 0.25 was allowed and predicting no change gives 0.44. That supports a large change's direction, and not its size. The other quantities are unchecked. No measured shift was compared for B. No measured shift was compared for Nb.", "limits": "There is no silicon channel, gate metal or fixed charge, and the layer was put at the interface by hand. The potentials have no explicit long-range electrostatics. PET-MAD's energies favour large dipoles more than r²SCAN's do, so it probably exaggerates differences between layers. The slab's free faces can set its gap. The melt's height is fixed by an assumed volume for each oxide, which the added thickness mostly repeats.", "note": "This is one small glass. Its step scatters from glass to glass by 0.6 to 1.2 V, depending on the layer, so only the mean of many is a prediction. A state's shares are as the DFT code divides it among the atoms, and another division would give other shares.", "zero_of_the_shifts": "The blank only adds HfO₂ to HfO₂, which should shift nothing, yet its vacuum step lies 0.26 ± 0.05 V from that of the stack with no layer, for an unknown cause. So the zero of these shifts is unsure by about that much, and those from the blank were mostly more negative than the measured ones. This layer's mean shift is negative from the blank and positive from the stack with no layer, so the calculation doesn't show which way it moves a threshold.", "threshold_shift_of_all_cells_V": {"mean": -0.247, "standard_error": 0.063, "cells": 122, "mean_from_the_stack_with_no_layer": 0.011}, "r2SCAN": {"vacuum_step_hafnia_less_silica_eV": -1.746, "slab_gap_eV": 3.429, "highest_filled_state_shares": {"Si": 0.02, "O": 0.96, "Hf": 0.01, "Nb": 0.01, "B": 0.0}, "lowest_empty_state_shares": {"Si": 0.0, "O": 0.3, "Hf": 0.07, "Nb": 0.63, "B": 0.0}, "threshold_shift_V": 0.145, "largest_force_left_eV_per_angstrom": 0.108, "dopants": {"B": {"effective_coordination_number": 2.97, "oxygen_bond_angstrom": 1.379, "share_of_its_oxygens_on_Si": 0.0, "share_of_its_oxygens_on_Hf": 0.83}, "Nb": {"effective_coordination_number": 4.79, "oxygen_bond_angstrom": 1.924, "share_of_its_oxygens_on_Si": 0.21, "share_of_its_oxygens_on_Hf": 0.54}}, "Si_O_Si_bridges": 45, "oxygens_on_one_Si": 6, "O_O_bonds": 0}, "structure_from_the_learned_potentials": {"cell_angstrom": [10.5, 10.5, 29.0], "elements": "Si Si Si Si O Si O O O O O O O O Si O Si O O O O Si Si O Si O Si Si O Si O Si O O Si O O Si Si O Si O O O Si O Si O O O O O O O O Si O O O Si O O O O O O Si O O O Si O O O O Hf Hf Hf O O Hf O Hf O Hf O O Hf O O Hf Hf O O Hf Hf O O Hf Hf O O O O Hf O O Hf O Hf O O Hf O O O O O O O Hf O O O O Hf Hf O O O O O Hf Hf O O O O O O O O Hf Hf O O O O Nb Nb O B Nb O O O O Nb O O O Nb O B O O O Nb O O", "tags": "10110101010010101001100110010000001010010001110011011111001011010101111012222222211112211112212111111122111221212121221211121121221112221212222211111111111111111111111111", "positions_angstrom": [[5.743, 10.39, 13.194], [0.029, 0.477, 6.012], [4.422, 1.214, 10.716], [1.48, 0.934, 9.661], [0.359, 4.674, 5.373], [9.146, 1.625, 10.194], [9.82, 3.483, 7.395], [8.867, 1.274, 11.758], [0.684, 6.24, 7.583], [7.356, 10.368, 13.209], [0.181, 1.954, 5.361], [3.672, 9.9, 7.665], [10.166, 7.581, 9.754], [10.15, 7.222, 5.384], [4.503, 3.962, 9.321], [7.643, 7.976, 5.462], [10.301, 6.159, 8.952], [6.54, 6.491, 7.26], [8.519, 3.264, 5.092], [5.106, 0.152, 9.674], [0.818, 8.441, 12.06], [5.299, 6.483, 8.272], [2.772, 0.63, 7.063], [7.369, 3.789, 13.547], [8.788, 10.32, 12.527], [7.267, 3.893, 7.315], [9.726, 9.904, 8.533], [3.253, 5.273, 11.691], [4.418, 3.445, 7.764], [9.18, 8.419, 5.889], [9.658, 9.838, 5.213], [4.358, 3.107, 6.194], [4.987, 6.878, 5.182], [2.139, 1.494, 8.291], [0.22, 5.18, 11.685], [1.559, 10.446, 6.221], [1.251, 7.837, 15.064], [0.732, 6.16, 5.953], [6.57, 6.749, 5.672], [5.254, 8.02, 8.818], [3.713, 6.039, 5.844], [9.44, 8.628, 7.508], [3.912, 6.239, 7.448], [4.91, 2.673, 10.199], [4.347, 9.337, 9.091], [3.972, 6.723, 11.818], [8.556, 4.02, 8.27], [9.779, 0.637, 7.457], [5.004, 0.995, 12.211], [9.711, 6.422, 12.018], [2.232, 6.563, 5.451], [0.264, 1.882, 10.132], [5.519, 5.259, 9.312], [8.831, 8.982, 11.572], [8.446, 2.966, 9.551], [9.992, 7.89, 11.36], [7.074, 5.351, 5.022], [8.817, 5.601, 8.593], [10.112, 3.961, 12.552], [9.993, 3.36, 5.784], [0.353, 5.083, 10.059], [2.762, 1.019, 10.696], [3.708, 4.437, 5.496], [0.725, 9.993, 9.29], [3.584, 1.677, 6.105], [5.262, 3.156, 15.462], [7.146, 3.866, 5.69], [3.262, 4.618, 10.189], [3.481, 8.85, 10.408], [8.682, 0.172, 9.523], [3.937, 8.349, 11.912], [5.812, 2.971, 5.46], [2.663, 2.949, 18.21], [0.643, 6.604, 23.926], [7.646, 6.604, 23.918], [4.146, 10.485, 22.448], [5.895, 2.65, 23.548], [7.645, 10.487, 22.45], [5.895, 4.12, 22.156], [9.397, 6.648, 21.963], [9.394, 2.649, 23.555], [7.65, 8.026, 20.026], [7.581, 9.595, 18.591], [2.608, 5.551, 18.252], [2.527, 1.52, 19.866], [5.896, 6.648, 21.963], [9.396, 4.12, 22.164], [5.898, 1.362, 16.384], [1.653, 8.068, 18.067], [0.85, 2.744, 20.05], [2.276, 6.858, 16.499], [7.646, 5.235, 22.445], [7.641, 3.797, 23.976], [0.542, 8.11, 20.175], [0.646, 5.237, 22.451], [7.499, 4.028, 18.399], [6.028, 0.376, 18.201], [7.712, 5.499, 20.227], [0.91, 4.008, 18.367], [4.2, 4.212, 18.819], [0.225, 10.367, 16.621], [9.1, 5.053, 15.532], [2.392, 1.4, 21.966], [2.394, 9.373, 22.164], [9.433, 1.942, 19.98], [9.462, 3.593, 18.759], [3.349, 5.471, 15.473], [0.643, 10.487, 22.451], [5.897, 1.397, 21.965], [6.002, 6.81, 19.832], [2.391, 6.651, 21.967], [7.808, 10.465, 16.463], [4.145, 5.236, 22.447], [0.626, 5.542, 20.023], [4.147, 6.602, 23.921], [5.656, 2.893, 18.196], [9.394, 9.372, 22.159], [4.146, 3.795, 23.974], [4.131, 0.284, 20.342], [5.896, 9.369, 22.159], [5.793, 1.515, 19.866], [7.831, 2.539, 16.915], [4.129, 5.573, 20.367], [0.645, 1.354, 23.926], [0.476, 2.431, 16.958], [9.331, 6.882, 19.726], [2.395, 2.649, 23.551], [7.509, 2.754, 19.999], [7.644, 9.046, 23.976], [0.642, 9.047, 23.976], [3.867, 1.116, 16.684], [9.39, 8.514, 18.294], [2.25, 6.922, 19.816], [2.394, 7.899, 23.552], [4.146, 9.044, 23.975], [0.645, 3.797, 23.978], [0.643, 0.196, 20.311], [7.645, 1.354, 23.925], [5.869, 5.4, 18.39], [4.144, 1.353, 23.92], [2.395, 4.122, 22.162], [9.394, 1.4, 21.969], [5.896, 7.898, 23.548], [9.394, 7.898, 23.549], [1.992, 0.33, 18.247], [8.769, 5.843, 17.793], [10.008, 10.085, 13.596], [9.319, 0.583, 18.52], [3.816, 3.889, 14.632], [2.071, 1.236, 16.371], [9.332, 1.97, 14.726], [4.66, 8.07, 17.986], [0.506, 9.565, 18.681], [2.968, 8.926, 13.075], [3.962, 4.255, 12.76], [2.426, 2.802, 15.109], [1.727, 5.433, 12.211], [8.976, 3.737, 14.094], [1.981, 0.205, 14.798], [0.462, 5.587, 16.915], [6.041, 8.198, 18.114], [1.252, 9.211, 13.816], [3.977, 7.875, 16.854], [9.588, 5.555, 16.709], [7.516, 0.193, 20.321], [5.455, 0.315, 14.725], [4.152, 2.83, 20.265], [9.27, 1.134, 16.434], [5.349, 8.949, 12.477], [4.114, 7.84, 19.27]]}, "structure_after_r2SCAN": {"cell_angstrom": [10.5, 10.5, 29.0], "elements": "Si Si Si Si O Si O O O O O O O O Si O Si O O O O Si Si O Si O Si Si O Si O Si O O Si O O Si Si O Si O O O Si O Si O O O O O O O O Si O O O Si O O O O O O Si O O O Si O O O O Hf Hf Hf O O Hf O Hf O Hf O O Hf O O Hf Hf O O Hf Hf O O Hf Hf O O O O Hf O O Hf O Hf O O Hf O O O O O O O Hf O O O O Hf Hf O O O O O Hf Hf O O O O O O O O Hf Hf O O O O Nb Nb O B Nb O O O O Nb O O O Nb O B O O O Nb O O", "tags": "10110101010010101001100110010000001010010001110011011111001011010101111012222222211112211112212111111122111221212121221211121121221112221212222211111111111111111111111111", "positions_angstrom": [[5.497, 10.316, 13.101], [0.029, 0.477, 6.012], [4.328, 1.225, 10.692], [1.435, 0.934, 9.642], [0.359, 4.674, 5.373], [9.09, 1.607, 10.178], [9.82, 3.483, 7.395], [8.741, 1.234, 11.725], [0.684, 6.24, 7.583], [7.104, 10.369, 13.128], [0.181, 1.954, 5.361], [3.672, 9.9, 7.665], [10.044, 7.618, 9.69], [10.15, 7.222, 5.384], [4.46, 3.966, 9.302], [7.643, 7.976, 5.462], [10.278, 6.192, 8.926], [6.54, 6.491, 7.26], [8.519, 3.264, 5.092], [5.027, 0.117, 9.716], [0.593, 8.664, 11.84], [5.299, 6.483, 8.272], [2.772, 0.63, 7.063], [7.057, 3.73, 13.074], [8.54, 10.268, 12.46], [7.267, 3.893, 7.315], [9.726, 9.904, 8.533], [3.116, 5.216, 11.596], [4.418, 3.445, 7.764], [9.18, 8.419, 5.889], [9.658, 9.838, 5.213], [4.358, 3.107, 6.194], [4.987, 6.878, 5.182], [2.139, 1.494, 8.291], [0.107, 5.22, 11.664], [1.559, 10.446, 6.221], [0.796, 7.665, 14.828], [0.732, 6.16, 5.953], [6.57, 6.749, 5.672], [5.236, 8.014, 8.84], [3.713, 6.039, 5.844], [9.44, 8.628, 7.508], [3.912, 6.239, 7.448], [4.842, 2.672, 10.184], [4.29, 9.308, 9.091], [3.863, 6.643, 11.691], [8.556, 4.02, 8.27], [9.779, 0.637, 7.457], [4.839, 1.012, 12.202], [9.642, 6.495, 11.999], [2.232, 6.563, 5.451], [0.206, 1.857, 10.134], [5.484, 5.255, 9.32], [8.54, 8.931, 11.498], [8.419, 2.965, 9.543], [9.79, 7.942, 11.268], [7.074, 5.351, 5.022], [8.817, 5.601, 8.593], [9.912, 3.989, 12.438], [9.993, 3.36, 5.784], [0.325, 5.148, 10.052], [2.682, 1.022, 10.698], [3.708, 4.437, 5.496], [0.718, 9.989, 9.262], [3.584, 1.677, 6.105], [4.885, 3.014, 15.245], [7.146, 3.866, 5.69], [3.153, 4.595, 10.087], [3.32, 8.802, 10.324], [8.656, 0.154, 9.498], [3.732, 8.258, 11.824], [5.812, 2.971, 5.46], [2.113, 2.768, 17.924], [0.085, 6.406, 23.645], [7.088, 6.405, 23.638], [3.588, 10.287, 22.167], [5.337, 2.451, 23.268], [7.087, 10.289, 22.169], [5.337, 3.922, 21.875], [8.84, 6.45, 21.682], [8.836, 2.451, 23.274], [7.12, 7.834, 19.745], [7.066, 9.406, 18.312], [2.058, 5.368, 18.001], [1.989, 1.343, 19.599], [5.338, 6.449, 21.682], [8.838, 3.922, 21.884], [5.484, 1.223, 16.2], [1.118, 7.882, 17.811], [0.309, 2.556, 19.77], [1.778, 6.671, 16.251], [7.088, 5.036, 22.164], [7.083, 3.599, 23.695], [0.004, 7.934, 19.92], [0.088, 5.038, 22.17], [6.969, 3.85, 18.136], [5.518, 0.184, 17.965], [7.157, 5.311, 19.955], [0.353, 3.837, 18.101], [3.659, 4.035, 18.537], [-0.243, 10.17, 16.348], [8.532, 4.924, 15.27], [1.834, 1.202, 21.685], [1.836, 9.175, 21.884], [8.886, 1.756, 19.705], [8.922, 3.427, 18.511], [2.959, 5.31, 15.328], [0.085, 10.289, 22.17], [5.339, 1.199, 21.684], [5.46, 6.628, 19.551], [1.834, 6.453, 21.686], [7.36, 10.268, 16.244], [3.587, 5.037, 22.166], [0.076, 5.363, 19.755], [3.589, 6.404, 23.64], [5.134, 2.719, 17.952], [8.836, 9.173, 21.878], [3.588, 3.596, 23.693], [3.586, 0.098, 20.065], [5.338, 9.171, 21.878], [5.258, 1.334, 19.602], [7.334, 2.33, 16.701], [3.584, 5.38, 20.088], [0.087, 1.156, 23.645], [-0.052, 2.251, 16.71], [8.794, 6.699, 19.456], [1.837, 2.451, 23.27], [6.97, 2.571, 19.735], [7.086, 8.847, 23.695], [0.084, 8.849, 23.696], [3.426, 1.022, 16.503], [8.871, 8.327, 18.024], [1.701, 6.742, 19.555], [1.836, 7.701, 23.272], [3.588, 8.846, 23.694], [0.087, 3.599, 23.698], [0.102, -0.001, 20.039], [7.087, 1.156, 23.644], [5.323, 5.226, 18.114], [3.586, 1.154, 23.639], [1.837, 3.923, 21.881], [8.837, 1.202, 21.688], [5.338, 7.699, 23.268], [8.836, 7.7, 23.268], [1.494, 0.146, 17.992], [8.234, 5.68, 17.538], [9.697, 9.965, 13.572], [8.836, 0.395, 18.247], [3.439, 3.759, 14.453], [1.654, 1.15, 16.175], [8.815, 1.882, 14.497], [4.11, 7.921, 17.736], [-0.018, 9.386, 18.405], [2.72, 8.667, 13.021], [3.79, 4.146, 12.625], [2.008, 2.699, 14.908], [1.617, 5.407, 12.21], [8.587, 3.647, 13.803], [1.674, 0.116, 14.604], [-0.079, 5.413, 16.645], [5.492, 8.037, 17.872], [0.981, 9.108, 13.686], [3.432, 7.756, 16.599], [9.045, 5.402, 16.445], [7.001, 0.009, 20.044], [5.089, 0.108, 14.618], [3.602, 2.648, 19.98], [8.826, 0.932, 16.143], [5.122, 8.91, 12.354], [3.56, 7.657, 19.014]]}, "run_times": ["melt and quench of 2 cells with the learned potential PET-MAD, 64 runs (170 atoms): 2,084 to 5,626 s each on 4 vCPUs (AMD EPYC, Intel Xeon).", "r²SCAN relaxation, 126 runs (170 atoms): 123 to 1,141 s each on 16 vCPUs (AMD EPYC, Intel Xeon).", "HSE06 single point, 4 runs (170 atoms): 560 to 1,243 s each on 16 vCPUs (Intel Xeon)."]}